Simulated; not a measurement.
{"step": "Hf(CH3O)(MeCp)(CH3)* → Hf(MeCp)(CH3)* + CH3O*", "abbreviations": {"MeCp": "methylcyclopentadienyl, C6H7"}, "face": "HfN(100)", "about": "Part of a network of reactions for the thermal atomic layer deposition of HfN on itself. The slab was cut from the crystal at rev-vdW-DF2's lattice (a = 4.529 Å), and is 6.9 Å thick, with its lowest 50% of atoms held and Hf and N outermost. In rev-vdW-DF2 it had the lowest surface energy of 6 endings with the film's own formula, of 6 low-index faces that aren't polar, each in its smallest cell. In rev-vdW-DF2's tests of this slab with Cl, CO and an adatom, a finer k-mesh than the energies' moved an energy of adsorption by up to 0.02 eV (1.1%), a wider cell (where the site was the same) by 0.01 eV (0.6%), and more held layers by 0.07 eV (3.0%), where the percentages are of those energies' mean size. Its low work function can bring the program's warning of density in the vacuum, but 7.5 Å more vacuum moved the energies of NH₃, NH₂ and Br by at most 0.001 eV (0.1% of their binding). Vibrations are taken on a rigid slab, so by the reduced mass the stretch of a bond to one of its N, other than H's, can be a quarter or more too low.", "method": "Plane-wave PAW DFT in our DFT code. rev-vdW-DF2 made the structures and vibrations, from starts that learned potentials proposed, and r²SCAN+rVV10, optB88-vdW and RPBE are single points on those structures. optB88-vdW is close kin to rev-vdW-DF2, so their agreement shows little, and RPBE has no dispersion, so it binds large fragments too weakly. A star marks what is adsorbed. Each fragment is alone in its cell on a clean face, where a film that grows is crowded and rough. Energies are electronic, with no zero-point energy unless they say so. The slab is Hf60N60, with its lowest 60 atoms held, in a cell of 1.54 nm² by 27.5 Å, with a dipole correction. Its k-mesh is 2×2 shifted for structures and 3×3 shifted for energies, which are extrapolated from a Gaussian smearing of 0.2 eV. Each energy had a search for lower electronic states. rev-vdW-DF2's also tested for a magnet, and the other methods have spin only where it found one. Wavenumbers are with the slab held still, so by the reduced mass the stretch of a bond to one of its atoms is too low, by up to about half where that atom is much the lighter. Reactants and products are each at their lowest found, and apart, from runs that aren't among those timed here. Atoms count as bonded within 1.22 times the sum of their covalent radii plus 0.1 Å, and hollows of different stacking aren't told apart.", "search": "The learned potential PET-MAD began 18 scans and 40 guesses with the bonds half made, and refined the lowest, which it also tried at 24 other places. Another learned potential climbed from 32 copies of the lowest tops. DFT tried 4 of the lowest paths, and a lower one may exist. Moves between sites and conformers are taken to be faster than the step. One calculator jumped between all these structures, which is the likely cause of any warning on its trajectory's energy.", "known_errors": ["Against 15 barriers of small molecules on Ru, Rh, Ir and NiAl, derived from measurements (three are those of functionals that match molecular beams, one of them RPBE), the mean absolute error was 0.41 eV (46% of the mean size) in rev-vdW-DF2, 0.50 (55%) in r²SCAN+rVV10, 0.35 (39%) in optB88-vdW and 0.16 (18%) in RPBE. On average rev-vdW-DF2 put the 7 from the gas 0.56 eV (77%) too low, the 5 splittings on the surface 0.29 eV (31%) too low and the 3 recombinations 0.28 eV (22%) too high. In rev-vdW-DF2, 29 differences between them of over 0.2 eV (0.87 on average) were 58% off, and 86% had the right sign. So rev-vdW-DF2 missed our pass mark (0.2 eV and 25%, with differences under 50% off and 85% right in sign). RPBE met it. Trends between faces are barely tested. No measured case had a halogen, a precursor or a large ligand, or was on Mo or a silicide.", "In all 26 whole reactions that were checked against tabulated enthalpies (of metal halides, carbonyls and RuO₄), all four methods put the way from the gaseous precursor to the film too far uphill, by a mean 1.6 to 1.9 eV a molecule (47% to 57% of the mean size). Their spread doesn't show this error, and how it's shared among the steps is unknown.", "A random 162 steps were searched again on PET-MAD alone, about three times as hard and from another seed. In rev-vdW-DF2 its top was over 0.1 eV lower (about 14% of a typical barrier) in 24, and that much higher in 11. Only 10 of the lower ones were converged saddles that lead to the products, and those were at most 0.5 eV lower.", "As a test of the program alone, VASP made r²SCAN+rVV10 single points on the same structures for 1099 steps of smaller fragments without spin. Its barriers differed from our DFT code's by a mean 0.004 eV (0.6% of their mean size), and by at most 0.03."], "outcome": "The top is a saddle that was converged on DFT's forces, with a negative curvature along its mode. DFT relaxations from its two sides gave the structures before and after it. Those could stop at 0.05 eV/Å, so either may be a shelf and no true minimum.", "top_above_the_reactants_eV": {"rev-vdW-DF2": 1.2, "r²SCAN+rVV10": 1.16, "optB88-vdW": 1.15, "RPBE": 1.12, "range": "0.08 eV, 7% of their mean size (0.05 eV without RPBE)"}, "reaction_energy_eV": {"rev-vdW-DF2": 0.51, "r²SCAN+rVV10": 0.42, "optB88-vdW": 0.48, "RPBE": 0.13, "range": "0.38 eV, 99% of their mean size (0.09 eV without RPBE)", "signs": "agree"}, "rates": {"about": "By transition-state theory, at kT/h over the highest in free energy of the top and the two sides, with no tunnelling, diffusion or count of equivalent paths. Where two fragments meet, a constant is per site, and is to be multiplied by both coverages. The adsorbate's atoms vibrate harmonically on a rigid slab, with imaginary modes and those under 50 cm⁻¹ raised to that, which understates the entropy of what is loosely bound.", "°C": [200, 300, 400], "forward": {"rev-vdW-DF2_zero_point_change_to_the_top_eV": -0.06, "rev-vdW-DF2_prefactor_over_the_top_at_300_°C_per_s": "4.1e+12", "log10_rate_constant_per_s": {"rev-vdW-DF2": [0.4, 2.5, 4.1], "r²SCAN+rVV10": [0.9, 3.0, 4.4], "optB88-vdW": [0.9, 3.0, 4.4], "RPBE": [1.3, 3.3, 4.7], "range": [0.9, 0.8, 0.6], "range_without_RPBE": [0.5, 0.5, 0.3]}}, "backward": {"rev-vdW-DF2_zero_point_change_to_the_top_eV": -0.01, "rev-vdW-DF2_prefactor_over_the_top_at_300_°C_per_s": "2.5e+11", "log10_rate_constant_per_s": {"rev-vdW-DF2": [4.1, 5.3, 6.2], "r²SCAN+rVV10": [3.6, 5.0, 5.9], "optB88-vdW": [4.3, 5.5, 6.4], "RPBE": [1.0, 2.8, 4.0], "range": [3.3, 2.7, 2.4], "range_without_RPBE": [0.7, 0.5, 0.5]}}}, "in_rev-vdW-DF2": {"apart": {"Hf(CH3O)(MeCp)(CH3)*": "Hf to 4 Hf and 1 N; C to 1 Hf; H to 1 Hf; O to 1 Hf", "Hf(MeCp)(CH3)*": "Hf to 4 Hf and 1 N; C to 1 Hf (×2)", "CH3O*": "O to 1 Hf"}, "along_the_path": {"before": {"eV_against_the_top_on_the_structures_mesh": -1.1, "parting_Hf1–O23_Å": 2.12, "bonded": "Hf to 4 Hf and 1 N; C to 1 Hf; H to 1 Hf; O to 1 Hf"}, "top": {"eV_against_the_top_on_the_structures_mesh": 0.0, "parting_Hf1–O23_Å": 3.34, "bonded": "Hf to 4 Hf and 1 N; C to 1 Hf (×2); O to 1 Hf"}, "after": {"eV_against_the_top_on_the_structures_mesh": -0.74, "parting_Hf1–O23_Å": 5.03, "bonded": "Hf to 4 Hf and 1 N; C to 1 Hf (×2); O to 1 Hf"}}, "at_the_top": {"bonds_to_the_slab_Å": {"Hf1–N(s)": [2.13], "Hf1–Hf(s)": [3.04, 3.09, 3.14, 3.19], "C2–Hf(s)": [2.5], "C17–Hf(s)": [2.84], "O23–Hf(s)": [2.11]}, "own_bonds_Å": {"Hf1–C2": 2.3, "Hf1–C10": 2.52, "C6–C10": 1.5, "Hf1–C11": 2.53, "C10–C11": 1.42, "Hf1–C13": 2.51, "C11–C13": 1.42, "Hf1–C15": 2.48, "C13–C15": 1.42, "Hf1–C17": 2.48, "C10–C17": 1.44, "C15–C17": 1.44, "C19–O23": 1.4}, "bader_charge_e": -0.81, "bader_charges_e": {"Hf1": 1.32, "C2": -0.63, "C6": 0.04, "C10": -0.12, "C11": -0.16, "C13": -0.15, "C15": -0.16, "C17": -0.28, "C19": 0.54, "O23": -1.18}, "work_function_eV": {"clean": 2.87, "with_it": 2.96}, "d_band_centre_of_the_bonded_atoms_when_clean_eV": 1.44, "largest_move_of_a_slab_atom_Å": 0.27, "wavenumbers_cm-1": "117i 45 64 73 85 90 94 117 135 140 161 166 186 213 240 244 257 287 308 327 339 356 462 470 578 585 618 742 751 804 824 848 911 959 992 1002 1031 1043 1055 1113 1138 1159 1195 1222 1319 1344 1350 1370 1374 1380 1397 1424 1425 1428 1440 1456 2757 2825 2877 2887 2899 2924 2924 2949 2982 3008 3112 3122 3133", "structure_Å": "Hf1 0.00 0.00 2.09; C2 -1.86 1.29 2.49; H3 -2.29 0.51 3.15; H4 -1.32 2.03 3.12; H5 -2.76 1.84 2.12; C6 0.50 -3.39 3.40; H7 -0.57 -3.55 3.63; H8 0.70 -3.81 2.40; H9 1.09 -3.97 4.13; C10 0.86 -1.94 3.46; C11 0.36 -0.99 4.39; H12 -0.49 -1.15 5.05; C13 1.14 0.19 4.32; H14 0.98 1.10 4.89; C15 2.15 0.00 3.34; H16 2.93 0.70 3.06; C17 1.98 -1.32 2.79; H18 2.73 -1.86 2.20; C19 1.93 3.58 2.92; H20 2.86 3.99 2.45; H21 1.52 4.37 3.57; H22 2.25 2.74 3.57; O23 1.00 3.18 1.96; Hf(s) -1.16 -1.85 -0.02; Hf(s) 2.00 -1.02 -0.03; Hf(s) -1.93 1.32 -0.01; Hf(s) 1.24 2.18 0.12; N(s) 0.03 0.19 -0.04"}}, "notes": ["Whatever has over nine atoms other than H is in a wider cell than the rest. Each energy is taken against its own cell's clean slab."], "run_times": ["a search for a fragment's poses with the learned potential PET-MAD (143 atoms): 965 s on 16 vCPUs (AMD EPYC).", "a search for a step's saddles with the learned potential PET-MAD (143 atoms): 2,643 s on 16 vCPUs (Intel Xeon).", "rev-vdW-DF2 search for a saddle and its ends in our DFT code, with the learned potential PET-MAD choosing the steps, 2 runs (143 atoms): 2,448 to 2,861 s each on 16 vCPUs (AMD EPYC, Intel Xeon).", "rev-vdW-DF2 relaxation of a slab in our DFT code (120 atoms): 125 s on 16 vCPUs (AMD EPYC).", "a run of our DFT code that needed more memory, 2 runs (120 to 143 atoms): 314 to 345 s each on 16 vCPUs (AMD EPYC).", "rev-vdW-DF2 single point on a slab in our DFT code, with a search for lower electronic states, 2 runs (120 to 143 atoms): 687 to 1,102 s each on 32 vCPUs (AMD EPYC, Intel Xeon).", "r²SCAN+rVV10 single point on a slab in our DFT code, with a search for lower electronic states, 2 runs (120 to 143 atoms): 695 to 994 s each on 16 vCPUs (AMD EPYC, Intel Xeon).", "optB88-vdW single point on a slab in our DFT code, with a search for lower electronic states, 2 runs (120 to 143 atoms): 223 to 323 s each on 16 vCPUs (Intel Xeon).", "RPBE single point on a slab in our DFT code, with a search for lower electronic states, 2 runs (120 to 143 atoms): 226 to 306 s each on 16 vCPUs (Intel Xeon).", "rev-vdW-DF2 single point on a slab in our DFT code, with a search for lower electronic states (120 atoms): 122 s on 16 vCPUs (AMD EPYC).", "searches for saddles and their ends with a learned potential, and not DFT (143 atoms): 14 s on one shared H100.", "rev-vdW-DF2 force constants of an adsorbate by finite differences in our DFT code, 4 runs (143 atoms): 1,652 to 5,061 s each on 16 vCPUs (AMD EPYC, Intel Xeon)."]}